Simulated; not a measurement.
{"material": "amorphous Zr₄₂Al₃₀Hf₂₈ oxynitride with 10% N", "family": "amorphous high-κ oxides", "design": {"base": "Zr", "second": "Hf", "second_percent": 28, "third": "Al", "third_percent": 30, "fourth": null, "fourth_percent": 0, "nitrogen": 10}, "nominal_atomic_percent": {"Al": 10.86, "Hf": 10.14, "N": 6.38, "O": 57.41, "Zr": 15.21}, "method": "One cell of this glass, which learned potentials quenched from the melt and DFT then relaxed. One cell's values scatter about the glass's. Springs kept the hot anions from pairing. So fast a quench leaves more disorder than a real glass has, and the composition may really crystallise or unmix. VASP then calculated the cells in r²SCAN+rVV10 at one k-point, without spin. A learned potential proposes how the ions follow a strain or a field, and directions in which it slides are pinned. That can leave one cell's modulus a fifth too high. The moduli are Voigt's averages, an upper bound. Neighbours are counted within 1.32 times the cation's usual distance to its three nearest anions, and their means are over the cations. The mean bond length averages each kind of bond's median. The formation energy is from the elements' crystals and molecules, with no correction. The electrons' responses are plain r²SCAN's. The spectrum is of independent electrons on a finer mesh, with the empty bands raised by HSE06's shift. Tauc's line is fitted where α is 30,000 to 200,000 per cm, and no gap is given where it ends well below the cells' lowest transitions. The index is at 633 nm, from ε∞ in a finite field, with that spectrum's dispersion.", "check_against_measurements": {"summary": "Against measurements on dense films and bulk glasses of oxides and oxynitrides, this method's mean error, and its root-mean-square error in a change, were: density 1% low and 5% (45 cases); Young's modulus 18% low and 21% (29 cases); index 1% high and 3% (34 cases); dielectric constant κ 3% low and 37% (76 cases); Tauc gap 13% low and 23% (31 cases, and 1 with no value). Over amorphous materials of all sorts, they were 1% high and 2% for 50 bond lengths, and 1% high and 13% for 53 coordination numbers. No formation energy or thermal conductivity was compared.", "properties": {"density": {"bar": "met", "least_change_taken_as_resolved": "12%"}, "Young's modulus": {"bar": "missed, with an error in a change of 21% (23% among films), against a bar of 11% and 64% for predicting no change", "least_change_taken_as_resolved": "26%"}, "refractive index": {"bar": "missed, with an error in a change of 4.1% among films, against a bar of 3.5% and 19% for predicting no change", "least_change_taken_as_resolved": "7%"}, "dielectric constant κ": {"bar": "missed, with an error in a change of 37% (45% among films), against a bar of 15% and 90% for predicting no change", "least_change_taken_as_resolved": "57%"}, "Tauc gap": {"bar": "missed, with an error in a change of 23%, against a bar of 9% and 39% for predicting no change", "least_change_taken_as_resolved": "26%"}, "mean bond length": {"bar": "missed, with an error in a change of 2.7% among films, against a bar of 2% and 22% for predicting no change", "least_change_taken_as_resolved": "4%"}, "mean coordination number": {"bar": "missed, with an error in a change of 13% (15% among films), against a bar of 10% and 69% for predicting no change", "least_change_taken_as_resolved": "17%"}}}, "known_limit": "In the comparison with measurements, five of nine films with much La or Zr had a calculated κ of 1.6 to 1.8 times the measured one, though two of LaLuO₃ had a third too little. So a rise in κ that comes from adding either may not be real.", "atoms_in_the_cell": {"Al": 10, "Hf": 10, "N": 6, "O": 56, "Zr": 15}, "density_g_per_cm3": 6.264, "youngs_modulus_gpa": 144.219, "mean_coordination": 5.829, "mean_bond_length_angstrom": 2.061, "formation_energy_ev_per_atom": -3.33, "static_dielectric_constant": 20.902, "refractive_index": 2.126, "tauc_gap_ev": 4.145, "bulk_modulus_gpa": 120.075, "shear_modulus_gpa": 55.476, "electronic_dielectric_constant": 4.353, "hse06_gap_between_levels_at_gamma_ev": 4.108, "failures": [], "structure_from_the_learned_potential": {"cubic_cell_side_angstrom": 10.564, "positions_angstrom": {"Al": [[8.184, 9.567, 9.472], [4.6, 1.508, 0.605], [10.104, 1.818, 3.822], [0.913, 3.629, 9.89], [3.209, 5.737, 6.745], [0.413, 0.335, 10.125], [0.714, 6.707, 10.248], [2.81, 0.785, 8.3], [4.048, 3.465, 9.026], [7.001, 2.368, 9.114]], "Hf": [[2.07, 3.985, 4.543], [9.773, 5.008, 2.395], [5.44, 9.915, 2.94], [4.532, 2.354, 6.289], [2.542, 4.663, 1.54], [5.337, 5.375, 4.315], [7.17, 2.606, 4.143], [5.376, 9.729, 9.536], [9.956, 2.535, 6.853], [4.357, 6.578, 9.367]], "N": [[9.358, 10.189, 0.08], [3.48, 10.498, 2.445], [8.039, 2.318, 7.544], [6.878, 8.394, 10.013], [5.367, 5.78, 0.446], [1.811, 8.968, 5.708]], "O": [[8.078, 5.63, 1.359], [3.17, 2.041, 4.735], [0.631, 5.306, 9.125], [0.486, 4.632, 0.85], [7.729, 2.318, 0.357], [2.69, 3.776, 10.273], [0.392, 7.775, 8.758], [7.382, 4.184, 9.36], [3.855, 8.5, 10.03], [3.149, 2.429, 7.886], [4.505, 9.493, 4.642], [6.622, 1.069, 3.007], [5.844, 6.267, 8.053], [1.304, 10.52, 8.641], [6.966, 0.448, 8.975], [3.55, 0.233, 6.763], [1.599, 8.307, 2.849], [3.668, 4.904, 3.238], [1.512, 5.641, 5.967], [7.366, 9.078, 5.608], [8.456, 6.336, 8.127], [8.603, 9.238, 7.828], [9.816, 8.687, 3.819], [1.371, 10.019, 0.843], [4.866, 8.237, 1.928], [5.337, 2.799, 10.231], [6.154, 1.312, 5.631], [3.08, 7.29, 7.74], [6.29, 3.924, 2.836], [1.476, 3.199, 2.695], [9.411, 6.232, 3.932], [3.809, 0.643, 9.782], [3.658, 2.513, 1.657], [0.408, 2.826, 8.421], [10.057, 7.581, 6.168], [7.15, 6.411, 5.781], [10.272, 7.406, 0.999], [0.837, 1.918, 0.204], [9.462, 0.688, 2.515], [7.43, 8.978, 2.448], [1.037, 0.703, 3.573], [8.727, 1.555, 4.989], [3.725, 4.249, 5.8], [0.485, 2.845, 5.094], [5.768, 0.182, 0.847], [1.166, 5.546, 3.288], [5.563, 3.17, 7.881], [9.063, 3.278, 3.157], [6.268, 3.913, 5.455], [9.271, 4.479, 6.577], [5.446, 9.0, 7.638], [10.015, 0.412, 6.722], [3.593, 5.027, 8.356], [2.383, 6.593, 0.51], [4.22, 6.726, 5.486], [6.449, 6.705, 3.316]], "Zr": [[7.99, 7.704, 4.276], [1.99, 1.409, 1.862], [7.296, 4.599, 7.392], [3.833, 8.559, 6.4], [7.911, 0.655, 1.329], [2.681, 0.045, 4.563], [0.306, 9.189, 7.233], [0.735, 7.294, 4.462], [7.845, 0.439, 6.614], [7.143, 7.707, 7.353], [2.961, 8.646, 1.376], [6.666, 4.221, 0.774], [6.644, 7.268, 1.216], [10.312, 9.165, 1.945], [10.314, 5.984, 7.461]]}}, "structure_relaxed_by_dft": {"cubic_cell_side_angstrom": 10.529, "positions_angstrom": {"Al": [[8.159, 9.488, 9.442], [4.567, 1.474, 0.689], [10.059, 1.82, 3.809], [0.933, 3.617, 9.831], [3.196, 5.711, 6.736], [0.395, 0.383, 10.085], [0.699, 6.583, 10.249], [2.785, 0.782, 8.277], [4.042, 3.423, 9.022], [6.963, 2.359, 9.089]], "Hf": [[2.072, 3.992, 4.524], [9.789, 4.99, 2.392], [5.449, 9.87, 2.935], [4.504, 2.345, 6.27], [2.605, 4.68, 1.537], [5.35, 5.36, 4.327], [7.149, 2.584, 4.151], [5.351, 9.717, 9.496], [9.923, 2.513, 6.818], [4.283, 6.543, 9.369]], "N": [[9.329, 10.153, 0.065], [3.532, 0.014, 2.363], [7.998, 2.331, 7.513], [6.827, 8.349, 9.965], [5.314, 5.728, 0.485], [1.785, 8.938, 5.698]], "O": [[8.06, 5.595, 1.361], [3.149, 2.037, 4.706], [0.699, 5.257, 9.017], [0.505, 4.747, 0.777], [7.729, 2.3, 0.336], [2.691, 3.743, 10.245], [0.355, 7.708, 8.754], [7.329, 4.191, 9.346], [3.821, 8.495, 9.941], [3.136, 2.417, 7.86], [4.439, 9.425, 4.585], [6.591, 1.074, 2.988], [5.796, 6.237, 8.039], [1.292, 10.474, 8.624], [6.958, 0.431, 8.904], [3.518, 0.228, 6.733], [1.647, 8.346, 2.851], [3.672, 4.894, 3.259], [1.511, 5.618, 5.932], [7.322, 9.033, 5.571], [8.418, 6.299, 8.098], [8.563, 9.164, 7.8], [9.806, 8.662, 3.808], [1.358, 10.037, 0.835], [4.849, 8.234, 1.882], [5.319, 2.75, 10.235], [6.116, 1.273, 5.607], [3.05, 7.259, 7.716], [6.286, 3.942, 2.88], [1.431, 3.258, 2.649], [9.407, 6.193, 3.919], [3.777, 0.651, 9.777], [3.656, 2.584, 1.691], [0.437, 2.756, 8.387], [10.005, 7.562, 6.13], [7.115, 6.342, 5.748], [10.266, 7.381, 1.027], [0.785, 1.962, 0.227], [9.413, 0.677, 2.528], [7.452, 8.951, 2.401], [1.032, 0.721, 3.543], [8.707, 1.554, 5.0], [3.713, 4.235, 5.794], [0.488, 2.837, 5.06], [5.781, 0.169, 0.833], [1.205, 5.575, 3.247], [5.54, 3.112, 7.882], [9.031, 3.265, 3.137], [6.225, 3.864, 5.471], [9.249, 4.449, 6.547], [5.437, 9.005, 7.592], [9.95, 0.402, 6.744], [3.587, 4.986, 8.334], [2.429, 6.572, 0.461], [4.208, 6.702, 5.484], [6.412, 6.731, 3.314]], "Zr": [[7.991, 7.67, 4.267], [1.979, 1.462, 1.856], [7.272, 4.557, 7.365], [3.814, 8.532, 6.384], [7.887, 0.633, 1.31], [2.659, 0.034, 4.538], [0.27, 9.143, 7.253], [0.765, 7.299, 4.437], [7.78, 0.422, 6.631], [7.092, 7.646, 7.332], [2.951, 8.673, 1.326], [6.65, 4.174, 0.796], [6.626, 7.22, 1.211], [10.272, 9.158, 1.934], [10.28, 5.963, 7.414]]}}, "run_times": ["melt and quench on the learned potential PET-MAD-S 1.6 (with VASP's single points, to correct its pressure), 6 runs (97 to 102 atoms): 4,415 to 8,983 s each on 4 vCPUs (AMD EPYC).", "r²SCAN+rVV10 relaxation in VASP, 6 runs (97 to 102 atoms): 217 to 530 s each on 16 vCPUs (AMD EPYC, Intel Xeon).", "r²SCAN response to a field in VASP, 4 runs (97 to 102 atoms): 739 to 1,633 s each on 16 vCPUs (AMD EPYC, Intel Xeon).", "r²SCAN+rVV10 force constants in VASP, 4 runs (97 to 102 atoms): 409 to 746 s each on 16 vCPUs (AMD EPYC, Intel Xeon).", "r²SCAN+rVV10 elastic constants in VASP, 6 runs (97 to 102 atoms): 617 to 1,291 s each on 16 vCPUs (AMD EPYC, Intel Xeon).", "HSE06 levels in VASP, 4 runs (97 to 102 atoms): 106 to 290 s each on 16 vCPUs (AMD EPYC).", "r²SCAN optical spectrum in VASP, 4 runs (97 to 102 atoms): 446 to 1,025 s each on 16 vCPUs (AMD EPYC, Intel Xeon)."]}